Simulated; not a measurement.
{"material": "amorphous SrTiO₃ on AlGaAs₂", "family": "amorphous insulators on silicon, germanium and other cubic channels", "design": {"channel": "AlGaAs2", "host": "Sr", "guest": "Ti", "share": 0.5, "nitrogen": 0}, "what": "one periodic stack of amorphous SrTiO₃ and AlGaAs₂(001), with two interfaces", "formula": "Al24Ga24Sr26Ti26As40O90", "method": "A stack is periodic, with two abrupt interfaces on AlGaAs₂(001), and has no native oxide, interlayer, hydrogen or fixed charge. Both of the channel's faces end in Al and Ga. The insulator has just enough extra anions to take the electrons of the faces' cut bonds. The channel is an unstrained, ordered cell of eight atoms, and not a random alloy. The insulator was melted and quenched between the faces by the learned potential PET-MAD, with every mass set to 25 u, under restraints that keep the channel whole, its back bonds free of anions, the anions apart and the film unpolarised. Then r²SCAN relaxed it for up to about eight steps at one k-point, with the channel's inner planes held, and lined up the two sides by the potentials at their atoms. The insulator's edges are medians over 6 cells of the glass alone, which PET-MAD quenched and r²SCAN relaxed. They are from PBE0 with 1/ε∞ of exact exchange, in one snapshot of PET-MAD's zero-point and 300 K vibrations. The channel's edges are HSE06's at r²SCAN's lattice, with the valence edge raised as spin–orbit coupling raises r²SCAN's. The code is our DFT code, but for the channel's lattice and spin–orbit shift and the glass's ε∞, which are VASP's.", "check_against_measurements": {"summary": "This method failed its check, against internal photoemission from one group on 12 channels and photoemission from seven groups on silicon. Between channels, a change in the insulator's conduction edge over the channel's valence edge was 0.68 eV off (root mean square), where 0.5 was allowed and predicting no change gives 0.70. A change of insulator was 0.69 eV off for electrons, against 0.64, and 0.87 for holes, against 0.92. Without silica, both were about twice as far off as predicting no change. Against internal photoemission, the conduction edges of insulators other than silica lay 0.5 eV too low on silicon, on average, and 0.5 eV too high on germanium. Barriers for holes were 0.7 eV too high on average, and Al₂O₃'s and HfO₂'s on silicon 0.9 to 2.3 eV too high. Nine of the alloy channels weren't compared, SiGe among them. The channel's gap, which the barrier for electrons subtracts, is unchecked, as are the density, the permittivity and the bonds.", "properties": {}}, "caveats": ["The potential feels no long-range field, and it sets where the ions near the interface end up, and so the interface's dipole. Melting eight pairs again in r²SCAN moved their mean barriers by up to 0.7 eV, and the standard errors leave that out.", "A stack has a gap if r²SCAN gives it over 0.3 eV at its one k-point. The others are averaged in, and the mean is unsound if they are the majority.", "By our own rule, a cell is partly crystallised if its cations' strongest Bragg peak is over half a perfect crystal's. Glassy ones have 0.15 to 0.4 of it, and some lie between.", "The hybrid's gaps of these glasses can miss those of real films by about 2 eV either way. Silica's is 9.9 eV against a measured 8.9 (Afanas'ev and Stesmans, 2000)."], "this_stack": {"electron_barrier_ev": 0.713, "hole_barrier_ev": 3.3, "r2scan_gap_at_one_k_point_ev": 1.27}, "mean_of_all_stacks": {"electron_barrier_ev": 1.017, "hole_barrier_ev": 2.995, "percent_with_a_gap": 100.0}, "partly_crystallised": false, "strongest_bragg_peak_of_the_cations": 0.258, "mean_atom_of_the_channel_faces": {"bonds_to_insulator_anions": 2.0, "bonds_to_insulator_cations": 0.0, "bonds_along_the_face": 0.0, "share_with_under_four_bonds": 0.0}, "largest_force_left_ev_angstrom": 0.331, "quench_ps": 13.8, "structure_from_learned_potential": {"lattice_angstrom": [[11.347, 0.0, 0.0], [0.0, 11.347, 0.0], [0.0, 0.0, 33.246]], "sites_fractional": [["Al", 0.0213, 0.0236, 0.4292], ["Ga", 0.2128, 0.2325, 0.4262], ["Al", 0.0027, 0.477, 0.4287], ["Ga", 0.2821, 0.755, 0.4277], ["Al", 0.4625, 0.9775, 0.4283], ["Ga", 0.7666, 0.311, 0.4332], ["Al", 0.5119, 0.5252, 0.422], ["Ga", 0.7348, 0.7105, 0.4281], ["As", 0.1228, 0.3723, 0.3806], ["As", 0.3677, 0.1265, 0.3859], ["As", 0.1265, 0.8712, 0.3889], ["As", 0.3783, 0.6301, 0.3784], ["As", 0.6248, 0.3803, 0.3837], ["As", 0.8744, 0.1381, 0.3878], ["As", 0.6275, 0.8751, 0.3889], ["As", 0.8849, 0.6199, 0.3854], ["Al", 0.9959, 0.2478, 0.3404], ["Ga", 0.246, 0.9963, 0.3428], ["Al", 0.0016, 0.7527, 0.3432], ["Ga", 0.2505, 0.5009, 0.34], ["Al", 0.499, 0.2481, 0.3426], ["Ga", 0.7524, 0.0034, 0.344], ["Al", 0.5072, 0.7569, 0.3406], ["Ga", 0.7544, 0.5029, 0.3415], ["As", 0.1246, 0.125, 0.2987], ["As", 0.3754, 0.375, 0.2987], ["As", 0.1246, 0.625, 0.2987], ["As", 0.3754, 0.875, 0.2987], ["As", 0.6246, 0.125, 0.2987], ["As", 0.8754, 0.375, 0.2987], ["As", 0.6246, 0.625, 0.2987], ["As", 0.8754, 0.875, 0.2987], ["Al", 0.0, 0.0, 0.256], ["Ga", 0.25, 0.25, 0.256], ["Al", 0.0, 0.5, 0.256], ["Ga", 0.25, 0.75, 0.256], ["Al", 0.5, 0.0, 0.256], ["Ga", 0.75, 0.25, 0.256], ["Al", 0.5, 0.5, 0.256], ["Ga", 0.75, 0.75, 0.256], ["As", 0.1246, 0.375, 0.2133], ["As", 0.3754, 0.125, 0.2133], ["As", 0.1246, 0.875, 0.2133], ["As", 0.3754, 0.625, 0.2133], ["As", 0.6246, 0.375, 0.2133], ["As", 0.8754, 0.125, 0.2133], ["As", 0.6246, 0.875, 0.2133], ["As", 0.8754, 0.625, 0.2133], ["Al", 0.0, 0.25, 0.1707], ["Ga", 0.25, 0.0, 0.1707], ["Al", 0.0, 0.75, 0.1707], ["Ga", 0.25, 0.5, 0.1707], ["Al", 0.5, 0.25, 0.1707], ["Ga", 0.75, 0.0, 0.1707], ["Al", 0.5, 0.75, 0.1707], ["Ga", 0.75, 0.5, 0.1707], ["As", 0.1246, 0.125, 0.128], ["As", 0.3754, 0.375, 0.128], ["As", 0.1246, 0.625, 0.128], ["As", 0.3754, 0.875, 0.128], ["As", 0.6246, 0.125, 0.128], ["As", 0.8754, 0.375, 0.128], ["As", 0.6246, 0.625, 0.128], ["As", 0.8754, 0.875, 0.128], ["Al", 0.9923, 0.0086, 0.0841], ["Ga", 0.2455, 0.2524, 0.0856], ["Al", 0.9945, 0.5046, 0.0838], ["Ga", 0.2481, 0.7538, 0.0855], ["Al", 0.4993, 0.0001, 0.0838], ["Ga", 0.749, 0.2504, 0.0816], ["Al", 0.5043, 0.4965, 0.0859], ["Ga", 0.7493, 0.7509, 0.0836], ["As", 0.109, 0.369, 0.0426], ["As", 0.3739, 0.1319, 0.0435], ["As", 0.1247, 0.8864, 0.0441], ["As", 0.3733, 0.6183, 0.0461], ["As", 0.6275, 0.3845, 0.0378], ["As", 0.8667, 0.1249, 0.036], ["As", 0.6134, 0.8646, 0.0399], ["As", 0.8832, 0.6379, 0.0379], ["Al", 0.0035, 0.2433, 0.9911], ["Ga", 0.2206, 0.0361, 0.0019], ["Al", 0.9982, 0.7876, 0.9953], ["Ga", 0.2628, 0.4731, 0.0079], ["Al", 0.4729, 0.2774, 0.0002], ["Ga", 0.7657, 0.957, 0.998], ["Al", 0.5008, 0.7141, 0.9973], ["Ga", 0.7316, 0.5416, 0.9966], ["Sr", 0.4463, 0.5692, 0.7916], ["O", 0.1534, 0.8565, 0.5996], ["O", 0.1798, 0.6816, 0.7989], ["O", 0.7371, 0.0318, 0.7636], ["O", 0.91, 0.8997, 0.6274], ["Ti", 0.7411, 0.0697, 0.9112], ["O", 0.698, 0.2501, 0.4785], ["O", 0.7636, 0.9509, 0.5266], ["O", 0.268, 0.2061, 0.8025], ["O", 0.3739, 0.8717, 0.4503], ["Ti", 0.3394, 0.3227, 0.8364], ["Sr", 0.0739, 0.9651, 0.9148], ["Sr", 0.6292, 0.2145, 0.8067], ["O", 0.0722, 0.8105, 0.8565], ["O", 0.5108, 0.2854, 0.5594], ["O", 0.0908, 0.5168, 0.4698], ["O", 0.0783, 0.3067, 0.7151], ["O", 0.7528, 0.2206, 0.9331], ["Sr", 0.2776, 0.2186, 0.9332], ["O", 0.1603, 0.3264, 0.5916], ["Ti", 0.5744, 0.2614, 0.908], ["O", 0.2844, 0.9022, 0.8786], ["O", 0.9017, 0.1544, 0.7018], ["O", 0.3887, 0.6671, 0.723], ["O", 0.6231, 0.5971, 0.8363], ["O", 0.6086, 0.6225, 0.4456], ["O", 0.1621, 0.512, 0.674], ["Ti", 0.8219, 0.3689, 0.9206], ["O", 0.9466, 0.3565, 0.5496], ["O", 0.4267, 0.4663, 0.4609], ["Sr", 0.0802, 0.6914, 0.6385], ["Ti", 0.8742, 0.8612, 0.5044], ["O", 0.2794, 0.0112, 0.9519], ["O", 0.2937, 0.4985, 0.5307], ["Ti", 0.0349, 0.4218, 0.5882], ["O", 0.3229, 0.6344, 0.6402], ["Ti", 0.9878, 0.7114, 0.8258], ["O", 0.8027, 0.5096, 0.9463], ["O", 0.528, 0.7984, 0.6366], ["O", 0.8933, 0.8803, 0.9754], ["O", 0.0748, 0.0788, 0.8512], ["Sr", 0.7315, 0.2904, 0.5521], ["O", 0.816, 0.7334, 0.4772], ["O", 0.9331, 0.5917, 0.6844], ["O", 0.0367, 0.0824, 0.5816], ["Ti", 0.8153, 0.4608, 0.6474], ["Sr", 0.8997, 0.5432, 0.5127], ["O", 0.9889, 0.8259, 0.5408], ["Sr", 0.3598, 0.4075, 0.6077], ["O", 0.3363, 0.1184, 0.5374], ["O", 0.1051, 0.7674, 0.9564], ["O", 0.3727, 0.1824, 0.628], ["Sr", 0.6857, 0.6638, 0.9024], ["O", 0.5211, 0.0506, 0.4691], ["Sr", 0.4998, 0.6091, 0.512], ["O", 0.1839, 0.2874, 0.8691], ["O", 0.5739, 0.8496, 0.8717], ["Sr", 0.5808, 0.7462, 0.7077], ["O", 0.881, 0.4106, 0.4509], ["O", 0.8632, 0.0107, 0.8872], ["Ti", 0.0324, 0.4578, 0.6979], ["O", 0.0466, 0.5515, 0.7469], ["Sr", 0.4611, 0.9466, 0.9265], ["O", 0.8311, 0.7249, 0.841], ["Ti", 0.3173, 0.5483, 0.6953], ["Ti", 0.1624, 0.5222, 0.7915], ["O", 0.5238, 0.0155, 0.8008], ["Ti", 0.1184, 0.2016, 0.8248], ["O", 0.2676, 0.484, 0.7505], ["O", 0.6772, 0.9787, 0.9504], ["O", 0.0252, 0.5535, 0.8343], ["O", 0.0655, 0.571, 0.5743], ["O", 0.6647, 0.7239, 0.5603], ["Sr", 0.1324, 0.2015, 0.5272], ["O", 0.2716, 0.4736, 0.8317], ["Ti", 0.6796, 0.5822, 0.5797], ["Sr", 0.1052, 0.4707, 0.8963], ["O", 0.6524, 0.0013, 0.6867], ["O", 0.8839, 0.3921, 0.8687], ["O", 0.3782, 0.7871, 0.8147], ["Ti", 0.4358, 0.1564, 0.5786], ["Ti", 0.7724, 0.551, 0.7243], ["O", 0.456, 0.3495, 0.8003], ["Sr", 0.4338, 0.9336, 0.5224], ["O", 0.6519, 0.3943, 0.8999], ["O", 0.7359, 0.3401, 0.6279], ["Ti", 0.0183, 0.9265, 0.5877], ["O", 0.2125, 0.5482, 0.9601], ["Sr", 0.1866, 0.7086, 0.5392], ["O", 0.8097, 0.7215, 0.7276], ["Sr", 0.2731, 0.8268, 0.7488], ["Ti", 0.9772, 0.6982, 0.7319], ["Ti", 0.4391, 0.6962, 0.6086], ["O", 0.3904, 0.7505, 0.5598], ["O", 0.6166, 0.6405, 0.9744], ["O", 0.0208, 0.1322, 0.7764], ["O", 0.2479, 0.663, 0.8914], ["Ti", 0.5239, 0.8682, 0.8217], ["O", 0.6911, 0.4954, 0.5356], ["Ti", 0.2464, 0.6955, 0.9454], ["Sr", 0.7254, 0.0508, 0.4619], ["O", 0.625, 0.7923, 0.7857], ["Sr", 0.7026, 0.8994, 0.5978], ["O", 0.5069, 0.206, 0.9546], ["O", 0.8449, 0.4004, 0.7095], ["O", 0.9625, 0.3274, 0.9485], ["O", 0.5311, 0.0272, 0.5843], ["Sr", 0.4525, 0.9931, 0.6558], ["O", 0.3948, 0.7555, 0.9606], ["O", 0.4534, 0.9262, 0.7253], ["O", 0.6979, 0.5511, 0.6755], ["O", 0.2776, 0.6597, 0.4726], ["O", 0.2509, 0.3163, 0.4726], ["O", 0.3561, 0.3632, 0.9832], ["Sr", 0.8528, 0.9456, 0.7046], ["O", 0.6238, 0.1299, 0.877], ["O", 0.0743, 0.7916, 0.7056], ["O", 0.8405, 0.5472, 0.7852], ["Ti", 0.2455, 0.7797, 0.8523], ["O", 0.5204, 0.5585, 0.5952], ["O", 0.1083, 0.1405, 0.9767], ["O", 0.5434, 0.1748, 0.7356], ["Sr", 0.6995, 0.2265, 0.6887], ["Sr", 0.4663, 0.2572, 0.4856], ["O", 0.931, 0.9591, 0.4655], ["O", 0.8278, 0.5589, 0.6033], ["O", 0.9758, 0.3943, 0.6422], ["Sr", 0.3532, 0.2815, 0.7382], ["Ti", 0.9521, 0.2389, 0.7451], ["O", 0.6393, 0.5729, 0.7538], ["Ti", 0.7167, 0.6607, 0.8021], ["O", 0.4033, 0.4261, 0.6837], ["O", 0.0539, 0.3585, 0.7988], ["Sr", 0.9007, 0.9849, 0.8162], ["Ti", 0.9088, 0.4208, 0.8142], ["O", 0.1147, 0.1253, 0.4512], ["O", 0.8349, 0.2986, 0.7856], ["Ti", 0.5831, 0.0213, 0.7432], ["Sr", 0.0651, 0.1928, 0.6441], ["O", 0.972, 0.7962, 0.7786], ["Ti", 0.2599, 0.4872, 0.48], ["O", 0.4289, 0.2799, 0.8806]]}, "structure_after_r2scan": {"lattice_angstrom": [[11.347, 0.0, 0.0], [0.0, 11.347, 0.0], [0.0, 0.0, 33.246]], "sites_fractional": [["Al", 0.0179, 0.0223, 0.4289], ["Ga", 0.2121, 0.2306, 0.4261], ["Al", 0.0007, 0.4761, 0.4294], ["Ga", 0.28, 0.7532, 0.4277], ["Al", 0.4612, 0.9766, 0.4284], ["Ga", 0.7644, 0.3079, 0.434], ["Al", 0.5104, 0.5238, 0.4225], ["Ga", 0.7311, 0.7108, 0.4285], ["As", 0.1223, 0.3725, 0.3813], ["As", 0.3677, 0.1265, 0.3862], ["As", 0.125, 0.8702, 0.3893], ["As", 0.3771, 0.6291, 0.3788], ["As", 0.6241, 0.3796, 0.3843], ["As", 0.8719, 0.1382, 0.3884], ["As", 0.6263, 0.8746, 0.3892], ["As", 0.8829, 0.6203, 0.3864], ["Al", 0.9955, 0.2478, 0.3407], ["Ga", 0.2456, 0.9958, 0.3429], ["Al", 0.0006, 0.7516, 0.3432], ["Ga", 0.25, 0.5, 0.34], ["Al", 0.4987, 0.2482, 0.3426], ["Ga", 0.7518, 0.0033, 0.344], ["Al", 0.5059, 0.7558, 0.3406], ["Ga", 0.7541, 0.5023, 0.3417], ["As", 0.1246, 0.125, 0.2987], ["As", 0.3754, 0.375, 0.2987], ["As", 0.1246, 0.625, 0.2987], ["As", 0.3754, 0.875, 0.2987], ["As", 0.6246, 0.125, 0.2987], ["As", 0.8754, 0.375, 0.2987], ["As", 0.6246, 0.625, 0.2987], ["As", 0.8754, 0.875, 0.2987], ["Al", 0.0, 0.0, 0.256], ["Ga", 0.25, 0.25, 0.256], ["Al", 0.0, 0.5, 0.256], ["Ga", 0.25, 0.75, 0.256], ["Al", 0.5, 0.0, 0.256], ["Ga", 0.75, 0.25, 0.256], ["Al", 0.5, 0.5, 0.256], ["Ga", 0.75, 0.75, 0.256], ["As", 0.1246, 0.375, 0.2133], ["As", 0.3754, 0.125, 0.2133], ["As", 0.1246, 0.875, 0.2133], ["As", 0.3754, 0.625, 0.2133], ["As", 0.6246, 0.375, 0.2133], ["As", 0.8754, 0.125, 0.2133], ["As", 0.6246, 0.875, 0.2133], ["As", 0.8754, 0.625, 0.2133], ["Al", 0.0, 0.25, 0.1707], ["Ga", 0.25, 0.0, 0.1707], ["Al", 0.0, 0.75, 0.1707], ["Ga", 0.25, 0.5, 0.1707], ["Al", 0.5, 0.25, 0.1707], ["Ga", 0.75, 0.0, 0.1707], ["Al", 0.5, 0.75, 0.1707], ["Ga", 0.75, 0.5, 0.1707], ["As", 0.1246, 0.125, 0.128], ["As", 0.3754, 0.375, 0.128], ["As", 0.1246, 0.625, 0.128], ["As", 0.3754, 0.875, 0.128], ["As", 0.6246, 0.125, 0.128], ["As", 0.8754, 0.375, 0.128], ["As", 0.6246, 0.625, 0.128], ["As", 0.8754, 0.875, 0.128], ["Al", 0.9959, 0.0054, 0.0838], ["Ga", 0.247, 0.2516, 0.0859], ["Al", 0.9979, 0.5013, 0.0837], ["Ga", 0.2505, 0.7513, 0.0861], ["Al", 0.5027, 0.9966, 0.0839], ["Ga", 0.7524, 0.2469, 0.0826], ["Al", 0.5065, 0.4944, 0.0861], ["Ga", 0.751, 0.7485, 0.0838], ["As", 0.1133, 0.3671, 0.0416], ["As", 0.3784, 0.131, 0.0447], ["As", 0.1308, 0.8827, 0.0443], ["As", 0.3739, 0.6153, 0.047], ["As", 0.6338, 0.3814, 0.0392], ["As", 0.8698, 0.1213, 0.036], ["As", 0.6151, 0.8595, 0.0388], ["As", 0.8875, 0.636, 0.0384], ["Al", 0.0125, 0.2347, 0.9918], ["Ga", 0.2308, 0.0304, 0.0026], ["Al", 0.0062, 0.7812, 0.9961], ["Ga", 0.2669, 0.4736, 0.0065], ["Al", 0.4793, 0.2768, 0.0023], ["Ga", 0.7737, 0.9509, 0.9986], ["Al", 0.5036, 0.7017, 0.9978], ["Ga", 0.7391, 0.5343, 0.9981], ["Sr", 0.4438, 0.5488, 0.79], ["O", 0.1535, 0.8414, 0.6014], ["O", 0.1911, 0.6499, 0.7975], ["O", 0.7437, 0.9997, 0.7643], ["O", 0.9094, 0.8862, 0.6277], ["Ti", 0.752, 0.0597, 0.9119], ["O", 0.6945, 0.2478, 0.4798], ["O", 0.7641, 0.9499, 0.5288], ["O", 0.2842, 0.1797, 0.8028], ["O", 0.3711, 0.8707, 0.45], ["Ti", 0.352, 0.2992, 0.8359], ["Sr", 0.0792, 0.9538, 0.9191], ["Sr", 0.635, 0.1875, 0.808], ["O", 0.0655, 0.7823, 0.8553], ["O", 0.4956, 0.276, 0.5643], ["O", 0.0883, 0.514, 0.4713], ["O", 0.0879, 0.284, 0.7155], ["O", 0.761, 0.2097, 0.9346], ["Sr", 0.2913, 0.211, 0.9355], ["O", 0.1562, 0.3225, 0.5872], ["Ti", 0.5848, 0.2502, 0.91], ["O", 0.2714, 0.8422, 0.8944], ["O", 0.9168, 0.1214, 0.7076], ["O", 0.3885, 0.6465, 0.7229], ["O", 0.62, 0.5545, 0.8345], ["O", 0.6064, 0.6214, 0.4467], ["O", 0.1658, 0.4847, 0.672], ["Ti", 0.8306, 0.3566, 0.922], ["O", 0.9419, 0.3413, 0.5461], ["O", 0.4254, 0.4634, 0.4615], ["Sr", 0.0886, 0.6728, 0.6389], ["Ti", 0.8732, 0.8603, 0.5052], ["O", 0.2943, 0.0069, 0.9528], ["O", 0.2942, 0.4972, 0.5313], ["Ti", 0.0221, 0.4089, 0.5863], ["O", 0.3182, 0.6221, 0.6395], ["Ti", 0.9779, 0.6786, 0.8264], ["O", 0.8113, 0.4965, 0.9479], ["O", 0.5248, 0.7894, 0.6369], ["O", 0.9052, 0.8794, 0.9764], ["O", 0.1022, 0.0437, 0.8518], ["Sr", 0.7241, 0.2825, 0.5534], ["O", 0.811, 0.7343, 0.4783], ["O", 0.9405, 0.5692, 0.6838], ["O", 0.0452, 0.0695, 0.5825], ["Ti", 0.8141, 0.4154, 0.6471], ["Sr", 0.8872, 0.538, 0.5124], ["O", 0.9914, 0.823, 0.5405], ["Sr", 0.3518, 0.4096, 0.6035], ["O", 0.3245, 0.1124, 0.5386], ["O", 0.1114, 0.7576, 0.9569], ["O", 0.3412, 0.1595, 0.6306], ["Sr", 0.6708, 0.6207, 0.9025], ["O", 0.5164, 0.0477, 0.4707], ["Sr", 0.4997, 0.6032, 0.5124], ["O", 0.1964, 0.2625, 0.8696], ["O", 0.5694, 0.8174, 0.8725], ["Sr", 0.5801, 0.7242, 0.7066], ["O", 0.8786, 0.4086, 0.4514], ["O", 0.8745, 0.0049, 0.8862], ["Ti", 0.0359, 0.4298, 0.6959], ["O", 0.0492, 0.5216, 0.7462], ["Sr", 0.4705, 0.9258, 0.9283], ["O", 0.8234, 0.6877, 0.8417], ["Ti", 0.3182, 0.5261, 0.695], ["Ti", 0.167, 0.4946, 0.7903], ["O", 0.5355, 0.9886, 0.8028], ["Ti", 0.1366, 0.1723, 0.8263], ["O", 0.273, 0.4576, 0.7483], ["O", 0.6867, 0.9676, 0.95], ["O", 0.0293, 0.5241, 0.8326], ["O", 0.0561, 0.5596, 0.5744], ["O", 0.704, 0.7091, 0.5671], ["Sr", 0.12, 0.1961, 0.5243], ["O", 0.2781, 0.4446, 0.8293], ["Ti", 0.6833, 0.5659, 0.5832], ["Sr", 0.1141, 0.4474, 0.8963], ["O", 0.6581, 0.9717, 0.6882], ["O", 0.887, 0.3683, 0.8685], ["O", 0.3676, 0.7819, 0.8182], ["Ti", 0.4171, 0.1455, 0.5814], ["Ti", 0.772, 0.528, 0.7204], ["O", 0.4659, 0.3274, 0.7988], ["Sr", 0.4176, 0.9302, 0.5211], ["O", 0.6583, 0.3867, 0.9029], ["O", 0.734, 0.292, 0.6313], ["Ti", 0.0201, 0.9148, 0.5888], ["O", 0.2212, 0.5458, 0.958], ["Sr", 0.1811, 0.6968, 0.5385], ["O", 0.8109, 0.6941, 0.7267], ["Sr", 0.2738, 0.8056, 0.7498], ["Ti", 0.9803, 0.6678, 0.7311], ["Ti", 0.4335, 0.6903, 0.6087], ["O", 0.3904, 0.7455, 0.5596], ["O", 0.62, 0.6268, 0.9756], ["O", 0.0465, 0.097, 0.7779], ["O", 0.2441, 0.6231, 0.8863], ["Ti", 0.5233, 0.8408, 0.8226], ["O", 0.6785, 0.4878, 0.5366], ["Ti", 0.2519, 0.693, 0.9392], ["Sr", 0.7216, 0.048, 0.4632], ["O", 0.6123, 0.7512, 0.7865], ["Sr", 0.7016, 0.896, 0.5986], ["O", 0.5172, 0.2044, 0.957], ["O", 0.8448, 0.3782, 0.7069], ["O", 0.9725, 0.3158, 0.9481], ["O", 0.5166, 0.0202, 0.5863], ["Sr", 0.4565, 0.9815, 0.6586], ["O", 0.4003, 0.7381, 0.9594], ["O", 0.4567, 0.9021, 0.727], ["O", 0.7037, 0.5273, 0.6704], ["O", 0.2759, 0.6569, 0.4728], ["O", 0.2492, 0.3136, 0.4733], ["O", 0.3632, 0.3613, 0.9842], ["Sr", 0.8622, 0.9157, 0.7039], ["O", 0.6313, 0.115, 0.8789], ["O", 0.0774, 0.7667, 0.707], ["O", 0.8389, 0.5117, 0.7849], ["Ti", 0.2354, 0.7504, 0.8539], ["O", 0.5188, 0.5576, 0.595], ["O", 0.1163, 0.1312, 0.9771], ["O", 0.5505, 0.1467, 0.7367], ["Sr", 0.7201, 0.1904, 0.6952], ["Sr", 0.4612, 0.2536, 0.4874], ["O", 0.9288, 0.9593, 0.4664], ["O", 0.829, 0.4987, 0.5995], ["O", 0.9793, 0.3642, 0.6419], ["Sr", 0.364, 0.2611, 0.737], ["Ti", 0.9743, 0.2061, 0.7486], ["O", 0.6398, 0.544, 0.7506], ["Ti", 0.7127, 0.6224, 0.8014], ["O", 0.4074, 0.4095, 0.6812], ["O", 0.0616, 0.3266, 0.7994], ["Sr", 0.9187, 0.9587, 0.8173], ["Ti", 0.9142, 0.3899, 0.814], ["O", 0.1139, 0.1222, 0.4509], ["O", 0.8475, 0.2616, 0.7853], ["Ti", 0.5901, 0.9927, 0.7446], ["Sr", 0.1155, 0.1809, 0.6398], ["O", 0.9692, 0.7612, 0.7794], ["Ti", 0.2584, 0.4842, 0.4802], ["O", 0.442, 0.2649, 0.8809]]}, "definitions": "The barrier for holes is the channel's valence edge less the insulator's, and that for electrons is the insulator's conduction edge less the channel's. By our own rule, the glass's valence edge passes over one filled level for every 20 anions, which in oxides usually puts it 0.2 to 0.7 eV under the highest, and with nitrogen can put it further. Its conduction edge passes over up to as many empty levels that are spread over fewer than ten atoms.", "run_times": ["r²SCAN and HSE06 on the channel's crystal in our DFT code (8 atoms): 41 s on 16 vCPUs (AMD EPYC).", "melt, quench and vibrations of the glass with PET-MAD, 6 runs (105 atoms): 3,037 to 3,179 s each on 4 vCPUs (AMD EPYC).", "r²SCAN relaxation of the glass in our DFT code, 6 runs (105 atoms): 158 to 1,038 s each on 16 vCPUs (AMD EPYC, Intel Xeon).", "levels of the glass in our DFT code, once with HSE06 and twice with dielectric-dependent PBE0, 6 runs (105 atoms): 430 to 1,844 s each on 16 vCPUs (AMD EPYC, Intel Xeon).", "melt and quench of the insulator on the channel with PET-MAD, 10 runs (230 atoms): 1,065 to 1,480 s each on 16 vCPUs (AMD EPYC).", "r²SCAN relaxation of the stack in our DFT code, 10 runs (230 atoms): 294 to 500 s each on 16 vCPUs (AMD EPYC, Intel Xeon)."]}